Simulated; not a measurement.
{"formula": "C6H10CuLi2O11", "space_group": "P-1", "property": "relaxed structure and formation energy", "method": {"name": "r²SCAN+rVV10", "program": "dft", "known_error": "On molecular and organic crystals with hydrogen in our tests, none with a Hubbard U, it put 14 formation energies 0.1 eV per atom below their measured enthalpies, and made volumes 5% too small, on average. Its competing phases and elements may have used any of our builds. Put on one zero, their energies agreed within 0.13 meV per atom in nine of ten, but about one magnetic run in fifty ended in another state."}, "notes": ["The hull is built from a list of measured and predicted phases of these elements, in the same method. Most of those were relaxed by a learned potential and then loosely by DFT, which in a few left the potential's cell as it was.", "In our tests the cohesive energies of 22 transition metals missed by 0.4 eV per atom on average, and a compound carries its elements' errors in proportion.", "The formation energy leaves out zero-point energy, which matters with so much hydrogen.", "An organic compound can lie far above the hull and still keep, since its bonds change only over high barriers.", "The groups are judged by their atoms' distances, and leave out bonds to metals.", "A label such as Li1 counts that element's sites, in the structure's order.", "Our list of phases has no other structure of this formula, so none was compared.", "r²SCAN binds monovalent Cu in oxides too weakly against divalent Cu and the metal, by about 0.1 eV for each Cu atom in our test against measurement. So it makes Cu₂O unstable against CuO and Cu, though the real one is stable.", "Without a U, the gap in r²SCAN+rVV10 of a compound with moments on an open d shell can be several times too narrow.", "r²SCAN+rVV10 can choose the wrong magnetic order, or give one to a crystal that really has none."], "caution": "Some of these results are doubtful; see the notes after them.", "structure": {"cell": {"a": 6.578, "b": 8.73, "c": 10.64, "alpha": 79.41, "beta": 73.54, "gamma": 69.71}, "sites": [["Li", "2i", 0.0159, 0.3448, 0.0613], ["Li", "2i", 0.2091, -0.0013, 0.5025], ["Cu", "2i", 0.2922, 0.3244, 0.5169], ["H", "2i", 0.098, 0.0464, 0.2978], ["H", "2i", 0.1231, 0.8568, 0.3267], ["H", "2i", 0.1616, 0.7543, 0.0808], ["H", "2i", 0.1949, 0.849, 0.9368], ["H", "2i", 0.2864, 0.4673, 0.1159], ["H", "2i", 0.2611, 0.6757, 0.6028], ["H", "2i", 0.3093, 0.8042, 0.6688], ["H", "2i", 0.3203, 0.1346, 0.9145], ["H", "2i", 0.4992, 0.3713, 0.1997], ["H", "2i", 0.4589, 0.8388, 0.2186], ["C", "2i", 0.225, 0.281, 0.2709], ["C", "2i", 0.2372, 0.5626, 0.2976], ["C", "2i", 0.248, 0.3597, 0.7893], ["C", "2i", 0.3176, 0.4215, 0.2131], ["C", "2i", 0.3275, 0.0657, 0.7308], ["C", "2i", 0.3618, 0.1767, 0.8106], ["O", "2i", 0.0898, 0.9578, 0.3688], ["O", "2i", 0.1223, 0.7738, 0.9959], ["O", "2i", 0.1548, 0.2218, 0.1995], ["O", "2i", 0.1665, 0.4374, 0.8893], ["O", "2i", 0.1872, 0.7048, 0.2402], ["O", "2i", 0.2257, 0.2243, 0.3898], ["O", "2i", 0.2251, 0.5376, 0.4203], ["O", "2i", 0.2455, 0.4303, 0.6736], ["O", "2i", 0.3046, 0.9314, 0.7837], ["O", "2i", 0.3354, 0.1072, 0.6082], ["O", "2i", 0.3315, 0.761, 0.585]], "relaxed_in": "r²SCAN+rVV10", "before_relaxation": {"source": "a measured one from the Crystallography Open Database", "space_group": "P-1", "cell": {"a": 6.852, "b": 8.852, "c": 10.529, "alpha": 80.66, "beta": 75.04, "gamma": 70.36}, "sites": [["Li", "2i", 0.0024, 0.3476, 0.065], ["Li", "2i", 0.2058, 0.0021, 0.5038], ["Cu", "2i", 0.2907, 0.3206, 0.5225], ["H", "2i", 0.087, 0.024, 0.314], ["H", "2i", 0.119, 0.882, 0.333], ["H", "2i", 0.173, 0.751, 0.06], ["H", "2i", 0.188, 0.825, 0.949], ["H", "2i", 0.285, 0.455, 0.136], ["H", "2i", 0.291, 0.705, 0.561], ["H", "2i", 0.317, 0.773, 0.637], ["H", "2i", 0.323, 0.14, 0.904], ["H", "2i", 0.454, 0.371, 0.2084], ["H", "2i", 0.491, 0.837, 0.208], ["C", "2i", 0.2163, 0.2823, 0.2744], ["C", "2i", 0.2445, 0.5563, 0.3024], ["C", "2i", 0.2473, 0.3544, 0.7962], ["C", "2i", 0.3101, 0.4171, 0.2177], ["C", "2i", 0.3267, 0.0648, 0.7345], ["C", "2i", 0.3589, 0.1757, 0.8166], ["O", "2i", 0.0848, 0.9606, 0.3673], ["O", "2i", 0.1381, 0.7672, 0.9936], ["O", "2i", 0.1395, 0.2285, 0.2035], ["O", "2i", 0.1626, 0.4299, 0.8966], ["O", "2i", 0.2054, 0.6934, 0.2456], ["O", "2i", 0.2243, 0.2244, 0.3925], ["O", "2i", 0.2353, 0.5302, 0.4258], ["O", "2i", 0.2485, 0.4234, 0.6806], ["O", "2i", 0.3116, 0.9324, 0.7842], ["O", "2i", 0.3261, 0.1084, 0.6125], ["O", "2i", 0.3379, 0.7595, 0.5652]]}}, "values": {"formation_energy_eV_per_atom": -1.084, "energy_above_hull_meV_per_atom": 74, "cohesive_energy_eV_per_atom": 4.69, "band_gap_eV": 2.02, "gap_is_direct": false, "least_direct_gap_eV": 2.04, "density_g_per_cm3": 2.04, "volume_Å3_per_atom": 9.12, "magnetic_order": "ferromagnetic", "kind_of_order_is_decided_in_this_method": false, "net_moment_μB_per_formula_unit": 1.0, "covalent_groups_of_non_metals_per_formula_unit": {"H2O": 3, "C3H2O4": 2}, "dimensions_of_bonding": 3, "is_polar": false, "nearest_neighbours_Å": {"H–O": 0.97, "H–C": 1.09, "C–O": 1.24, "Li–O": 1.86, "Cu–O": 1.92}, "neighbours": {"Li1": "4 O at 1.86 to 1.99 Å [LiO₄ tetrahedron, angles 91 to 126°]", "Li2": "6 O (5 at 1.94 to 2.13 and 1 at 2.77 Å) and 1 Li at 2.76 Å [LiO₆ octahedron, uneven bonds, angles 73 to 108°; 1 more O at 3.14 Å]", "Cu": "5 O (4 at 1.92 to 1.95 and 1 at 2.31 Å) [distorted CuO₅ square pyramid]", "H1 and H7": "1 O at 0.98 to 0.99 Å, facing 1 O at 1.78 Å (O–H···O 161 to 163°)", "H2, H3 and H4": "1 O at 0.97 to 0.99 Å, facing 1 O at 1.62 to 1.72 Å (O–H···O 153 to 173°)", "H5, H8, H9 and H10": "1 C at 1.09 to 1.10 Å", "H6": "1 O at 0.97 Å, facing 1 O at 2.16 Å (O–H···O 153°)", "C1, C2, C3 and C5": "2 O at 1.24 to 1.28 Å (121 to 122° apart) and 1 C at 1.51 to 1.52 Å", "C4 and C6": "2 H at 1.09 to 1.10 Å (107 to 108° apart) and 2 C at 1.51 to 1.52 Å (C–C–C 115 to 118°)", "O1": "2 H at 0.98 and 0.99 Å (107° apart) and 2 Li at 1.94 and 2.01 Å (Li–O–Li 89°)", "O2": "2 H at 0.97 and 0.98 Å (110° apart) and 1 Li at 1.86 Å", "O3": "1 C at 1.25 Å and 1 Li at 1.91 Å", "O4": "1 C at 1.25 Å and 2 Li at 1.94 and 1.99 Å", "O5 and O9": "1 C at 1.24 to 1.25 Å", "O6": "1 C at 1.27 Å, 1 Cu at 1.95 Å and 1 Li at 2.13 Å", "O7 and O8": "1 C at 1.27 Å and 1 Cu at 1.92 to 1.95 Å (C–O–Cu 125 to 126°)", "O10": "1 C at 1.28 Å, 1 Cu at 1.93 Å and 2 Li at 2.08 and 2.77 Å", "O11": "2 H at 0.97 and 0.99 Å (108° apart), 1 Li at 2.07 Å and 1 Cu at 2.31 Å"}, "shortest_distances_of_other_pairs_Å": {"Li–Li": 2.75, "Li–C": 2.82, "Li–Cu": 3.11}, "lowest_mixture_of_other_formulas": [{"formula": "H2O", "space_group": "R-3", "share_of_atoms": 0.4, "formation_energy_eV_per_atom": -1.067, "structure_is_from": "the Materials Project"}, {"formula": "LiHCO3", "space_group": "P-1", "share_of_atoms": 0.4, "formation_energy_eV_per_atom": -1.654, "structure_is_by_analogy": true}, {"formula": "C", "share_of_atoms": 0.117}, {"formula": "CO2", "space_group": "Pa-3", "share_of_atoms": 0.05, "formation_energy_eV_per_atom": -1.384, "structure_is_from": "the Materials Project"}, {"formula": "Cu", "share_of_atoms": 0.033}], "energy_above_that_mixture_meV_per_atom": 74}, "measured": ["The calculation began from the structure of COD 7203376 (CrystEngComm, 2006, doi:10.1039/b603374a)."], "notes_on_the_results": {"notes": ["DFT reaches this structure both by itself and after a learned potential has taken the relaxation's first steps. No distortion of lower symmetry was looked for, except any that an order of spins or orbitals brings, so the crystal may be unstable against one.", "The lowest orders that were compared lie within 1 meV per magnetic atom of each other, so in this method the crystal would order only below about 10 K, if at all, unless other pairs of spins couple more strongly.", "Its volume ends 6% smaller than in the measured structure from which it began.", "Through its 4 O, Li1 shares an edge with 1 Li. Through its 6 O, Li2 shares edges with 2 Li and 2 Cu. Through its 5 O, Cu shares edges with 2 Li. That count leaves out C.", "The formation energy is relative to bcc Li, fcc Cu, H₂ molecules, graphite and O₂ molecules.", "The magnetic order is undecided, since the lowest states are too close to rank with confidence.", "The band gap runs from the top of the valence bands at a point near k = (0.41, 0.15, 0.57) in the majority spin to the bottom of the conduction bands at a point near k = (−0.09, 0.22, 0.14) in the other. The least direct gap within one spin lies at a point near k = (−0.06, 0.33, 0.1). Here k is in the reciprocal axes of the conventional cell."]}, "run_times": {"relaxation_and_ground_state": ["The learned potential PET-MAD, first guess at the structure, which DFT may not use (60 atoms): 65 s on 4 vCPUs (AMD EPYC).", "r²SCAN+rVV10 single point, 28 runs: from 7 s (60 atoms, 12 k-points, light settings) to 96 s (60 atoms, 90 k-points, spin-polarised) on 16 vCPUs (AMD EPYC), summing to 8.9 min.", "r²SCAN+rVV10 relaxation, 3 runs (60 atoms, spin-polarised): from 17 s (18 k-points, 2 steps) to 50 s (18 k-points, 11 steps) on 16 vCPUs (AMD EPYC), summing to 1.7 min.", "r²SCAN+rVV10 single point with band energies, 2 runs (60 atoms, 90 k-points, spin-polarised): 79 s (bands at 68 k-points) and 1.7 min (bands at 88 k-points) on 16 vCPUs (AMD EPYC).", "Together these used 3.7 vCPU-hours."]}}